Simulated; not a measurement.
{"formula": "CsBaUSe4", "space_group": "Cmcm", "property": "magnetic ordering temperature, exchange couplings and magnons", "method": {"name": "r²SCAN+rVV10 fit to collinear orders' energies, with a classical Monte Carlo", "program": "The DFT code and UppASD 6.0.2", "known_error": "Our tests had too few crystals with such spins to give its error."}, "notes": ["The couplings are from the energies of collinear orders, with the relaxed crystal held. 14 runs were made, in cells of up to 28 atoms. The k-meshes have 18 to 36 points.", "The Curie–Weiss temperature is much rougher than an ordering temperature, and can have the wrong sign where couplings compete.", "With the same couplings, quantum spins S would have mean-field and Curie–Weiss temperatures (S + 1)/S times as large as these classical ones.", "The remaining notes are on the crystal's structure and ground state.", "A partly filled 5f shell has several states in r²SCAN, and a calculation can end in one that is up to 0.1 eV per atom above the lowest, with another gap and another ranking of the magnetic orders.", "The ground state's moments on uranium are the spins alone, without the orbital moments that spin–orbit coupling brings. The real moments on uranium, and their order, may be quite different, or they may vanish.", "r²SCAN puts the filled 5f levels of uranium too high and the empty ones too low, so the real gap may be much wider than r²SCAN's.", "With spin–orbit coupling a gap in r²SCAN+rVV10 is usually too narrow, so it needn't be nearer the real one than the gap without.", "r²SCAN+rVV10 can choose the wrong magnetic order, or give one to a crystal that really has none."], "caution": "Some of these results are doubtful; see the notes after them.", "values": {"neel_temperature_K": null}, "structure": {"cell": {"a": 7.647, "b": 16.843, "c": 7.695}, "sites": [["Cs", "4c", 0, 0.102, 0.25], ["Ba", "4c", 0, 0.3862, 0.25], ["U", "4c", 0, 0.7446, 0.25], ["Se", "4c", 0, 0.5825, 0.25], ["Se", "4c", 0, 0.9014, 0.25], ["Se", "8d", 0.25, 0.25, 0]], "relaxed_in": "r²SCAN+rVV10", "starting_structure": "a calculated one from the Alexandria database"}, "ground_state": {"method": "r²SCAN+rVV10", "program": "dft", "energy_above_hull_meV_per_atom": 40, "magnetic_order": "antiferromagnetic"}, "notes_on_the_results": {"notes": ["Those differ slightly, which adds to the error of any difference between the runs, and can by itself fail a check.", "The fit is too poor for any of the figures below to be given as a value. Such a misfit comes from couplings of more than two spins, from orbitals that are filled differently in different orders, or from longer couplings than could be fitted.", "They are fitted to E = −Σ J e·e over pairs of unit vectors, so a positive J favours parallel spins. There are 5 couplings, out to 9.2 Å, which take in those of longer bonds. Of the couplings, 4 are too small to tell from none, and taken as none. The fit misses the energies by 60 meV per spin, where those energies span 310 meV per spin. The spins are U 1.0 μB, as their shares of the net moment when all are parallel. Spin–orbit coupling is left out, and the functional describes the f moments of U badly, so what follows may be far from the truth.", "The chief couplings in meV, each with the first atom's number of such neighbours: U–U −89.4 (2 at 7.65 Å).", "All of one atom's couplings add up to: U −179 meV.", "Cooled in UppASD, the model ends in a spiral or canted state, 180 meV per spin below this order. In that state the U–U pairs at 7.65 Å that are parallel in this order have a mean cosine of −1.00.", "In a classical Monte Carlo (UppASD) it is disordered even at a twenty-fifth of the 692 K of mean field, so no ordering temperature or magnons are given. Its couplings of over a twentieth of the strongest join the spins only into chains. The Curie–Weiss temperature is −692 K for these classical spins."]}, "run_times": {"this_property": ["r²SCAN+rVV10 single point (14 atoms, 36 k-points, spin-polarised): 45 s on 4 vCPUs (Intel Xeon).", "r²SCAN+rVV10 single point, 7 runs (28 atoms, spin-polarised): from 28 s to 64 s (both of those: 24 k-points) on 16 vCPUs (Intel Xeon), summing to 5.0 min.", "r²SCAN+rVV10 single point, 5 runs (28 atoms, spin-polarised): from 33 s to 2.0 min (both of those: 18 k-points) on 16 vCPUs, summing to 8.3 min.", "r²SCAN+rVV10 single point (14 atoms, 36 k-points, spin-polarised): 1.9 min on 4 vCPUs (Intel Xeon).", "UppASD, classical Heisenberg Monte Carlo temperature scan with the model's ground state (2 spins and 2 couplings per cell, supercells of some thousands of spins): 24 s on 16 vCPUs (AMD EPYC).", "Together these used 3.8 vCPU-hours."]}}